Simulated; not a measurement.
{"formula": "Hf4CNS2", "space_group": "P-3m1", "property": "orbital make-up of the electronic states", "method": {"name": "r²SCAN, with Löwdin's projections of the states", "program": "our DFT code", "known_error": "In our tests on 61 crystals, our DFT code and VASP agreed within 0.05 eV on a centre and 1 point on a share nine times in ten, but another choice of orbitals often changes a share by 10 to 60% of itself, and typically moves a centre by 0.1 eV, or by 0.3 for an early metal's d and 0.7 for a metal's p."}, "notes": ["Our DFT code projects the states on free atoms' orbitals, made orthogonal by Löwdin's method, and our own script averages over energy, so counts and shares are approximate.", "A shell's centre is the mean energy of the middle 80% of its filled states, over all its element's atoms, and its marks are the means around their 10% and 90% points. Its count includes its share of the bonds, so a formally empty shell has one too.", "What a shell has below the lowest energy that is counted, as in the 2s bands of N, O and F, is left out, so its count can be short.", "Energies are from the Fermi level, and states are counted down to −12 eV. A shell may have gaps between its marks, so its centre is a mean and needn't be a level. Weight in a distant band can pull a mark far out, and the centre too.", "Densities of states are of both spins, and are converged to about 5%, except beside narrow peaks and in dips. Those at the Fermi level are averaged over about 0.1 eV, so beside a steep edge they take in its tail.", "The rest of the states lies in shells that aren't named, such as most elements' outer s, or in no orbital, as between the atoms. Most metals' empty p shells aren't projected on, so their neighbours' counts and shares take in part of that weight.", "These states are calculated without spin–orbit coupling, which would split Hf 5d."], "values": {"filled_shells": {"Hf 5d": {"electrons_per_atom": 2.7, "centre_eV": -4.08, "lower_mark_eV": -7.9, "upper_mark_eV": -0.8}, "C 2p": {"electrons_per_atom": 3.3, "centre_eV": -4.26, "lower_mark_eV": -5.9, "upper_mark_eV": -3.3}, "N 2p": {"electrons_per_atom": 4.0, "centre_eV": -6.34, "lower_mark_eV": -7.9, "upper_mark_eV": -5.2}, "S 3p": {"electrons_per_atom": 4.5, "centre_eV": -5.97, "lower_mark_eV": -7.8, "upper_mark_eV": -4.0}}, "states_at_the_fermi_level_per_eV_per_atom": 0.33, "mean_states_per_eV_per_atom_in_ranges_from_the_fermi_level": {"−1.5 to 0 eV": 0.22, "−0.3 to 0 eV": 0.28, "0 to 0.3 eV": 0.41, "0 to 1.5 eV": 0.45}, "shares_at_the_fermi_level_percent": {"Hf 5d": 84, "S 3p": 5, "N 2p": 3, "C 2p": 2, "the rest": 6}, "states_at_the_fermi_level_per_eV_per_atom_of_its_element": {"Hf 5d": 0.55, "C 2p": 0.056, "N 2p": 0.075, "S 3p": 0.064}}, "structure": {"cell": {"a": 3.366, "c": 11.908}, "sites": [["Hf", "2d", "1/3", "2/3", 0.1004], ["Hf", "2d", "1/3", "2/3", 0.4032], ["C", "1a", 0, 0, 0], ["N", "1b", 0, 0, 0.5], ["S", "2d", "1/3", "2/3", 0.7457]], "relaxed_in": "r²SCAN", "starting_structure": "a calculated one from the Open Quantum Materials Database"}, "ground_state": {"method": "r²SCAN", "program": "our DFT code", "energy_above_hull_meV_per_atom": 79, "magnetic_order": "none"}, "notes_on_the_results": {"notes": ["Within 1.5 eV of the Fermi level the density of states, per eV and atom and averaged over about 0.1 eV, is highest (0.64) at +1.30 eV. Within 1.5 eV of the Fermi level it is lowest (0.13) at −0.75 eV."]}, "run_times": {"this_property": ["Our DFT code, r²SCAN single point with density of states (8 atoms, 432 k-points, 2,904-point k-mesh for the density of states): 19 s on 16 vCPUs (Intel Xeon)."]}}